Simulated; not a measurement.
{"formula": "ZnGa7Al4", "space_group": "P-1", "property": "plasma frequency and Fermi velocity", "method": {"name": "r²SCAN", "program": "The DFT code and BoltzTraP2 26.3.1", "known_error": "In our tests on 28 metals, its plasma frequencies missed the measured ones by 13% in the median and were mostly too high, most of all in the magnets Fe and FeSn, at 1.7 and 2.6 times the measured."}, "notes": ["The sums over the Fermi surface are at 300 K, without spin–orbit coupling. The plasma frequency is Drude's, unscreened. All electrons are taken to have one mean free path λ, which isn't calculated. Correlations that make electrons heavier are left out."], "caution": "Some of these results are doubtful; see the notes after them.", "structure": {"cell": {"a": 4.088, "b": 4.929, "c": 11.154, "alpha": 80.86, "beta": 80.34, "gamma": 65.17}, "sites": [["Zn", "1a", 0, 0, 0], ["Ga", "1g", 0, 0.5, 0.5], ["Ga", "2i", 0.0005, 0.2471, 0.7552], ["Ga", "2i", 0.3319, 0.4168, 0.92], ["Ga", "2i", 0.3367, 0.6715, 0.6637], ["Al", "2i", 0.3332, 0.9157, 0.4154], ["Al", "2i", 0.3295, 0.1664, 0.1663]], "relaxed_in": "r²SCAN", "starting_structure": "a calculated one from the Alexandria database"}, "values": {"plasma_frequency_eV": 10.23, "rms_fermi_velocity_1e5_m_per_s": 13.7, "resistivity_times_mean_free_path_1e-16_ohm_m2": 6.87, "lowest_plasma_frequency_eV": 9.75, "highest_plasma_frequency_eV": 10.64, "resistivity_times_mean_free_path_along_best_axis_1e-16_ohm_m2": 6.4, "resistivity_times_mean_free_path_along_worst_axis_1e-16_ohm_m2": 7.47}, "ground_state": {"method": "r²SCAN", "program": "dft", "energy_above_hull_meV_per_atom": 111, "magnetic_order": "none"}, "notes_on_the_results": {"notes": ["The plasma frequency is 10.64 eV at 4° from a, 10.30 at 23° from [1−1−1] and 9.75 at 24° from [01−1], with a root mean square of 10.23. On their own k-mesh, these sums have 0.35 states per eV and atom at the Fermi level.", "The resistivity times λ is 6.40 × 10⁻¹⁶ Ω m² along a, 6.82 at 30° from [1−1−1] and 7.47 at 16° from [01−1], with a harmonic mean of 6.87.", "These figures aren't quite converged: between the two densest k-meshes that were used, the lowest, the middle and the highest plasma frequency differ by 0.45, 0.42 and 0.54 eV, and their root mean square by 5%.", "A check of the slopes at some points suggests that the interpolation makes the plasma frequency about 4% too low."]}, "run_times": {"this_property": ["r²SCAN single point with band energies, 17 runs (12 atoms, 240 k-points): from 14 s (bands at 204 k-points) to 46 s (bands at 1,748 k-points) on 16 vCPUs, summing to 9.3 min.", "BoltzTraP2, band interpolation and Boltzmann transport, 3 runs (12 atoms, 9 bands): from 17 s (521 irreducible k-points) to 32 s (1,611 irreducible k-points) on 4 vCPUs (AMD EPYC), summing to 68 s.", "BoltzTraP2, band interpolation and Boltzmann transport, 2 runs (12 atoms, 9 bands): 97 s (4,322 irreducible k-points) and 6.6 min (12,238 irreducible k-points) on 32 vCPUs.", "Together these used 7.0 vCPU-hours."]}}